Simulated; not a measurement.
{"formula": "ScZr2TiBi2", "space_group": "I4mm", "property": "Bader charges", "method": {"name": "r²SCAN, with Bader's analysis of the density", "program": "our DFT code", "known_error": "In our tests on over 100 crystals, our DFT code's and VASP's mean charges of an element differed by 0.01 e in the median, and by about 0.3 e at most, in perchlorates, where our DFT code's match a calculation with all the electrons."}, "notes": ["Sites are numbered by element in the order of the structure's list, and are given only where an element's atoms differ by 0.05 e or more.", "A Bader charge is not an oxidation state: in a salt it's usually smaller, and in an alloy it also counts how the atoms share the space.", "Our own script averages the atoms' charges, and gives any maximum of the density on a bond between two like atoms of a non-metal or metalloid to those atoms.", "Electrons between the atoms, as in an electride, count as an atom's unless the density has a maximum there.", "The values leave out spin–orbit coupling.", "The remaining notes are on the crystal's structure and ground state.", "r²SCAN can give a metal moments that are too large, or that the real one lacks, and can choose the wrong order."], "structure": {"cell": {"a": 4.269, "c": 15.657}, "sites": [["Sc", "2a", 0, 0, 0], ["Zr", "4b", 0, 0.5, 0.172], ["Ti", "2a", 0, 0, 0.3266], ["Bi", "2a", 0, 0, 0.5225], ["Bi", "2a", 0, 0, 0.8144]], "relaxed_in": "r²SCAN", "starting_structure": "a calculated one from the Open Quantum Materials Database"}, "values": {"mean_charges_e": {"Sc": 1.36, "Zr": 0.57, "Ti": 0.85, "Bi": -1.68}, "charges_of_unlike_sites_e": {"Bi1": -1.75, "Bi2": -1.61}, "mean_basin_volumes_Å3": {"Sc": 13.8, "Zr": 19.6, "Ti": 15.9, "Bi": 36.9}}, "ground_state": {"method": "r²SCAN", "program": "our DFT code", "energy_above_hull_meV_per_atom": 85, "magnetic_order": "antiferromagnetic"}, "run_times": {"this_property": ["Our DFT code, r²SCAN single point with Bader charges (12 atoms, 320 k-points, spin-polarised): 77 s on 16 vCPUs (AMD EPYC)."]}}